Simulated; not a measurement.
{"material": "amorphous SiO₂/largely crystalline HfO₂ with an oxide layer of 75% Sm and 25% Rb", "family": "dipole layers between amorphous silica and largely crystalline hafnia", "design": {"dopant": "Rb", "codopant": "Sm", "share": 75}, "added_cations_1e14_per_cm2": {"Rb": 1.81, "Sm": 5.44}, "method": "Learned potentials made this structure. NEP89 quenched the two films, and PET-MAD relaxed them, and then, with every mass set to 25 u, melted the middle of the stack at 5000 K, held it at 3200 K for 4.5 ps, cooled it to 1400 K in 9 ps and then to 100 K, and relaxed it. r²SCAN in our DFT code at 500 eV (PAW, Γ point, dipole correction) then relaxed it for up to 12 steps, towards 0.12 eV/Å. Atoms tagged 0 stayed where the potentials put them, and those tagged 2 moved as one body. The undoped stacks' and crystalline oxides' values were calculated beforehand in our DFT code, with the same PAW files. A threshold shift is the vacuum step of a blank, which is the same stack with a layer of HfO₂, less this stack's. The learned potential is poor for open 4f shells, so it melted Y in place of Sm, and only the DFT relaxation tells the two apart. There Sm is trivalent, with its 4f electrons held in the core, so their levels are left out of the gap.", "check_against_measurements": "This method missed its check: for six elements, differences between mean shifts were 0.32 V off, where 0.25 was allowed and predicting no change gives 0.44. That supports a large change's direction, and not its size. The other quantities are unchecked. No measured shift was compared for Rb. No measured shift was compared for Sm.", "limits": "There is no silicon channel, gate metal or fixed charge, and the layer was put at the interface by hand. The potentials have no explicit long-range electrostatics. PET-MAD's energies favour large dipoles more than r²SCAN's do, so it probably exaggerates differences between layers. The slab's free faces can set its gap. The melt's height is fixed by an assumed volume for each oxide, which the added thickness mostly repeats.", "note": "This is one small glass. Its step scatters from glass to glass by 0.6 to 1.2 V, depending on the layer, so only the mean of many is a prediction. A state's shares are as our DFT code divides it among the atoms, and another division would give other shares.", "caution": "Some of these results are doubtful; see the notes after them.", "zero_of_the_shifts": "The blank only adds HfO₂ to HfO₂, which should shift nothing, yet its vacuum step lies 0.26 ± 0.05 V from that of the stack with no layer, for an unknown cause. So the zero of these shifts is unsure by about that much, and those from the blank were mostly more negative than the measured ones.", "threshold_shift_of_all_cells_V": {"mean": -0.799, "standard_error": 0.088, "cells": 126, "mean_from_the_stack_with_no_layer": -0.53}, "r2SCAN": {"vacuum_step_hafnia_less_silica_eV": -0.651, "slab_gap_eV": 3.979, "highest_filled_state_shares": {"Si": 0.0, "O": 0.95, "Hf": 0.03, "Rb": 0.0, "Sm": 0.02}, "lowest_empty_state_shares": {"Si": 0.02, "O": 0.58, "Hf": 0.1, "Rb": 0.13, "Sm": 0.17}, "threshold_shift_V": -0.965, "largest_force_left_eV_per_angstrom": 0.082, "dopants": {"Rb": {"effective_coordination_number": 5.03, "oxygen_bond_angstrom": 3.132, "share_of_its_oxygens_on_Si": 0.3, "share_of_its_oxygens_on_Hf": 0.6}, "Sm": {"effective_coordination_number": 4.8, "oxygen_bond_angstrom": 2.279, "share_of_its_oxygens_on_Si": 0.36, "share_of_its_oxygens_on_Hf": 0.55}}, "Si_O_Si_bridges": 45, "oxygens_on_one_Si": 6, "O_O_bonds": 0}, "structure_from_the_learned_potentials": {"cell_angstrom": [10.5, 10.5, 29.0], "elements": "Si O Si O O O O O O Si O O O O Si Si O Si O Si O O O O Si O Si Si O O Si O O Si Si Si O O O Si O Si O O O Si Si Si Si O O O O O O O O O O O Si Si O O Si O O Si O O O O Hf O O O O O O O O O O O Hf Hf Hf O Hf O O O O O Hf Hf O O Hf O Hf O O O Hf O O O O Hf Hf O O Hf O O O O Hf Hf O O Hf Hf O O Hf O O Hf O O O Hf Hf O O O Hf O Hf O Hf O O O Rb O O Sm O Sm Sm O O Rb Sm O Sm O O Sm", "tags": "111010101100101011100001100001100000100110101101111001101110001000011100111121222112111212221112212122221211222122212111211211122111122112212222111111111111111111", "positions_angstrom": [[4.794, 9.872, 11.06], [10.406, 1.005, 10.157], [6.061, 7.9, 12.733], [9.895, 1.526, 6.001], [6.885, 3.863, 12.567], [2.95, 8.216, 5.278], [4.728, 8.907, 12.424], [3.954, 6.67, 8.703], [8.853, 2.915, 11.063], [9.724, 1.643, 11.492], [7.539, 0.433, 5.232], [5.524, 9.154, 5.203], [2.445, 8.173, 10.751], [8.316, 4.594, 7.644], [7.553, 10.108, 11.386], [4.426, 3.384, 8.526], [1.971, 2.46, 10.135], [7.013, 5.217, 8.543], [3.618, 0.474, 10.919], [0.412, 2.685, 6.543], [1.203, 8.597, 7.19], [1.874, 0.763, 8.168], [1.94, 2.366, 6.127], [6.43, 6.812, 8.364], [10.355, 5.782, 12.802], [10.326, 4.081, 5.978], [7.068, 9.426, 5.674], [8.041, 10.284, 8.273], [0.317, 2.795, 8.172], [5.177, 8.833, 9.851], [1.53, 3.026, 13.153], [9.375, 7.399, 7.224], [2.1, 6.208, 6.773], [9.219, 7.242, 5.606], [4.06, 9.236, 5.933], [2.875, 1.327, 6.978], [0.332, 1.963, 12.655], [3.12, 4.274, 8.198], [8.546, 5.795, 5.281], [7.964, 4.243, 11.45], [6.098, 0.31, 11.409], [1.636, 7.568, 6.0], [10.052, 6.542, 14.168], [5.764, 4.244, 8.173], [7.419, 4.941, 10.082], [3.326, 2.095, 10.922], [8.265, 1.59, 6.109], [5.061, 7.826, 8.548], [1.171, 7.337, 10.319], [4.481, 2.912, 10.108], [7.853, 9.959, 9.814], [0.289, 7.352, 5.073], [3.415, 0.221, 5.934], [0.672, 6.79, 11.79], [5.545, 6.527, 12.075], [9.588, 9.929, 7.937], [9.002, 5.32, 12.083], [0.924, 4.525, 12.905], [8.744, 0.46, 12.099], [7.849, 1.303, 7.688], [10.303, 8.498, 7.987], [2.657, 5.803, 8.247], [1.536, 6.027, 9.396], [7.112, 9.356, 7.306], [8.732, 4.411, 6.1], [4.313, 8.902, 7.484], [8.168, 8.371, 5.072], [0.973, 1.699, 9.145], [4.59, 5.409, 16.275], [10.479, 8.11, 9.547], [4.19, 2.051, 7.624], [7.878, 3.098, 5.607], [4.242, 9.968, 18.747], [4.339, 3.254, 19.925], [2.597, 5.982, 18.323], [0.712, 5.244, 16.518], [0.817, 4.253, 23.927], [2.533, 7.388, 14.339], [4.319, 4.254, 23.927], [0.818, 9.503, 23.928], [9.57, 1.844, 21.918], [5.694, 8.64, 18.148], [0.882, 3.237, 20.047], [7.818, 9.502, 23.927], [7.657, 9.781, 18.292], [4.316, 4.74, 18.428], [5.977, 7.4, 19.91], [4.32, 9.502, 23.927], [2.533, 7.37, 19.821], [6.069, 9.82, 22.108], [6.067, 1.846, 21.918], [9.57, 9.819, 22.107], [7.855, 8.407, 19.722], [4.27, 8.549, 20.225], [0.886, 4.678, 18.484], [2.568, 8.352, 23.498], [4.315, 7.062, 23.865], [5.986, 6.094, 18.391], [9.57, 3.102, 23.5], [7.756, 0.735, 20.264], [4.319, 5.687, 22.397], [7.821, 4.253, 23.928], [7.821, 7.061, 23.868], [4.32, 1.812, 23.874], [9.68, 7.269, 19.792], [2.568, 4.571, 22.109], [6.047, 0.653, 18.23], [2.638, 8.78, 18.261], [9.57, 4.566, 22.105], [6.069, 3.102, 23.501], [9.57, 8.351, 23.498], [0.811, 8.474, 20.114], [0.819, 7.06, 23.871], [4.32, 0.44, 22.402], [2.563, 7.098, 21.914], [4.324, 5.969, 20.233], [0.82, 1.812, 23.873], [9.52, 5.667, 18.453], [7.616, 4.845, 18.474], [0.81, 9.803, 18.339], [2.571, 1.85, 21.919], [4.348, 0.749, 20.29], [9.678, 1.921, 19.672], [2.569, 3.104, 23.502], [0.864, 0.66, 20.092], [0.84, 5.948, 20.224], [2.611, 2.169, 19.827], [6.07, 4.57, 22.109], [6.07, 7.095, 21.916], [6.173, 2.091, 19.717], [7.71, 5.94, 20.258], [8.036, 3.181, 19.605], [2.624, 3.48, 18.004], [7.82, 0.437, 22.4], [0.818, 5.689, 22.398], [1.791, 2.914, 14.725], [9.374, 0.362, 18.313], [7.819, 1.811, 23.87], [0.82, 0.439, 22.401], [7.708, 5.588, 16.481], [7.821, 5.686, 22.398], [9.572, 7.095, 21.916], [6.069, 8.352, 23.497], [2.57, 9.823, 22.11], [6.049, 3.526, 18.131], [0.822, 0.031, 16.465], [0.663, 9.34, 13.826], [10.329, 2.85, 17.819], [2.744, 0.868, 18.223], [5.697, 5.109, 13.836], [7.849, 8.691, 16.632], [2.578, 5.549, 15.365], [6.155, 7.23, 16.458], [10.137, 8.17, 17.953], [7.383, 8.682, 12.164], [8.523, 1.808, 15.775], [3.232, 6.938, 12.438], [6.197, 7.443, 14.28], [1.538, 2.008, 16.639], [2.933, 2.591, 12.413], [3.686, 5.05, 13.506], [9.59, 6.717, 16.305]]}, "structure_after_r2SCAN": {"cell_angstrom": [10.5, 10.5, 29.0], "elements": "Si O Si O O O O O O Si O O O O Si Si O Si O Si O O O O Si O Si Si O O Si O O Si Si Si O O O Si O Si O O O Si Si Si Si O O O O O O O O O O O Si Si O O Si O O Si O O O O Hf O O O O O O O O O O O Hf Hf Hf O Hf O O O O O Hf Hf O O Hf O Hf O O O Hf O O O O Hf Hf O O Hf O O O O Hf Hf O O Hf Hf O O Hf O O Hf O O O Hf Hf O O O Hf O Hf O Hf O O O Rb O O Sm O Sm Sm O O Rb Sm O Sm O O Sm", "tags": "111010101100101011100001100001100000100110101101111001101110001000011100111121222112111212221112212122221211222122212111211211122111122112212222111111111111111111", "positions_angstrom": [[4.82, 9.842, 11.027], [10.451, 0.979, 10.158], [6.151, 7.899, 12.693], [9.895, 1.526, 6.001], [7.046, 3.808, 12.532], [2.95, 8.216, 5.278], [4.789, 8.866, 12.374], [3.954, 6.67, 8.703], [8.965, 2.96, 10.941], [9.757, 1.673, 11.459], [7.539, 0.433, 5.232], [5.524, 9.154, 5.203], [2.499, 8.232, 10.665], [8.316, 4.594, 7.644], [7.569, 10.157, 11.38], [4.426, 3.384, 8.526], [2.007, 2.462, 10.114], [7.016, 5.217, 8.532], [3.64, 0.437, 10.852], [0.412, 2.685, 6.543], [1.203, 8.597, 7.19], [1.874, 0.763, 8.168], [1.94, 2.366, 6.127], [6.429, 6.803, 8.322], [10.476, 5.778, 12.704], [10.326, 4.081, 5.978], [7.068, 9.426, 5.674], [8.041, 10.284, 8.273], [0.317, 2.795, 8.172], [5.234, 8.819, 9.82], [1.586, 3.048, 13.066], [9.375, 7.399, 7.224], [2.1, 6.208, 6.773], [9.219, 7.242, 5.606], [4.06, 9.236, 5.933], [2.875, 1.327, 6.978], [0.352, 2.006, 12.629], [3.12, 4.274, 8.198], [8.546, 5.795, 5.281], [8.062, 4.256, 11.388], [6.096, 0.318, 11.4], [1.636, 7.568, 6.0], [10.265, 6.424, 14.135], [5.764, 4.244, 8.173], [7.445, 4.966, 10.063], [3.36, 2.053, 10.89], [8.265, 1.59, 6.109], [5.07, 7.815, 8.529], [1.214, 7.399, 10.285], [4.503, 2.905, 10.1], [7.865, 9.996, 9.814], [0.289, 7.352, 5.073], [3.415, 0.221, 5.934], [0.714, 6.884, 11.758], [5.716, 6.499, 12.043], [9.588, 9.929, 7.937], [9.1, 5.338, 12.014], [1.093, 4.551, 12.647], [8.734, 0.546, 12.087], [7.849, 1.303, 7.688], [10.303, 8.498, 7.987], [2.657, 5.803, 8.247], [1.551, 6.047, 9.402], [7.112, 9.356, 7.306], [8.732, 4.411, 6.1], [4.313, 8.902, 7.484], [8.168, 8.371, 5.072], [0.987, 1.703, 9.143], [4.625, 5.337, 16.344], [10.482, 8.126, 9.54], [4.19, 2.051, 7.624], [7.878, 3.098, 5.607], [4.268, 9.971, 18.797], [4.382, 3.248, 19.95], [2.624, 5.976, 18.336], [0.721, 5.136, 16.556], [0.859, 4.253, 23.951], [2.73, 7.348, 14.251], [4.361, 4.253, 23.951], [0.86, 9.502, 23.951], [9.612, 1.844, 21.942], [5.753, 8.669, 18.239], [0.908, 3.234, 20.08], [7.861, 9.501, 23.95], [7.693, 9.8, 18.368], [4.352, 4.731, 18.457], [6.019, 7.395, 19.949], [4.362, 9.502, 23.951], [2.575, 7.364, 19.846], [6.111, 9.819, 22.131], [6.109, 1.846, 21.942], [9.612, 9.818, 22.13], [7.908, 8.396, 19.761], [4.298, 8.55, 20.265], [0.914, 4.675, 18.532], [2.61, 8.351, 23.522], [4.357, 7.061, 23.889], [6.029, 6.091, 18.428], [9.612, 3.102, 23.524], [7.788, 0.724, 20.276], [4.361, 5.686, 22.421], [7.863, 4.252, 23.952], [7.863, 7.06, 23.892], [4.362, 1.812, 23.898], [9.726, 7.276, 19.822], [2.61, 4.571, 22.133], [6.083, 0.674, 18.25], [2.687, 8.763, 18.28], [9.612, 4.566, 22.129], [6.111, 3.101, 23.524], [9.612, 8.351, 23.522], [0.856, 8.482, 20.143], [0.861, 7.06, 23.895], [4.362, 0.44, 22.426], [2.605, 7.097, 21.937], [4.358, 5.97, 20.252], [0.862, 1.811, 23.897], [9.546, 5.676, 18.472], [7.653, 4.841, 18.5], [0.858, 9.799, 18.368], [2.613, 1.849, 21.943], [4.38, 0.753, 20.318], [9.709, 1.915, 19.711], [2.611, 3.103, 23.526], [0.912, 0.664, 20.117], [0.879, 5.952, 20.248], [2.643, 2.162, 19.853], [6.112, 4.569, 22.133], [6.112, 7.095, 21.939], [6.206, 2.098, 19.74], [7.744, 5.927, 20.281], [8.066, 3.178, 19.634], [2.651, 3.469, 18.06], [7.862, 0.436, 22.424], [0.86, 5.688, 22.421], [1.799, 3.036, 14.643], [9.431, 0.348, 18.356], [7.861, 1.81, 23.893], [0.862, 0.439, 22.424], [7.696, 5.573, 16.47], [7.863, 5.686, 22.422], [9.614, 7.094, 21.939], [6.111, 8.352, 23.521], [2.612, 9.823, 22.134], [6.091, 3.52, 18.152], [0.858, -0.017, 16.458], [0.96, 9.357, 13.755], [10.312, 2.842, 17.869], [2.765, 0.85, 18.248], [5.91, 5.061, 13.92], [7.882, 8.759, 16.675], [2.614, 5.467, 15.351], [6.116, 7.29, 16.468], [10.194, 8.166, 17.987], [7.452, 8.724, 12.142], [8.452, 1.641, 15.851], [3.344, 6.777, 12.304], [6.303, 7.493, 14.241], [1.527, 2.041, 16.607], [2.978, 2.497, 12.395], [3.859, 4.913, 13.495], [9.621, 6.72, 16.285]]}, "notes_on_the_results": {"known_limit": "Where our DFT code holds a lanthanide's 4f shell in the core, it uses pslibrary's PAW files with an added f projector. That projector was set by agreement with VASP, so a repeat in VASP isn't wholly independent. "}, "run_times": ["melt and quench of 2 cells with the learned potential PET-MAD, 64 runs (162 atoms): 2,104 to 6,999 s each on 4 vCPUs (AMD EPYC, Intel Xeon).", "r²SCAN relaxation in our DFT code, 127 runs (162 atoms): 196 to 1,359 s each on 16 vCPUs (AMD EPYC, Intel Xeon).", "HSE06 single point in our DFT code, 4 runs (162 atoms): 490 to 1,117 s each on 16 vCPUs (AMD EPYC, Intel Xeon)."]}